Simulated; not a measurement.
{"formula": "KNa5P2", "space_group": "Immm", "property": "Bader charges", "method": {"name": "r²SCAN+rVV10, with Bader's analysis of the density", "program": "our DFT code", "known_error": "In our tests on over 100 crystals, our DFT code's and VASP's mean charges of an element differed by 0.01 e in the median, and by about 0.3 e at most, in perchlorates, where our DFT code's match a calculation with all the electrons."}, "notes": ["A Bader charge is not an oxidation state: in a salt it's usually smaller, and in an alloy it also counts how the atoms share the space.", "Our own script averages the atoms' charges, and gives any maximum of the density on a bond between two like atoms of a non-metal or metalloid to those atoms."], "caution": "The crystal's structure or ground state is in some doubt; see the notes after the results.", "values": {"mean_charges_e": {"K": 0.77, "Na": 0.75, "P": -2.26}, "mean_basin_volumes_Å3": {"K": 28.1, "Na": 13.3, "P": 67.6}}, "structure": {"cell": {"a": 4.822, "b": 8.737, "c": 10.917}, "sites": [["K", "2a", 0, 0, 0], ["Na", "2d", 0.5, 0, 0.5], ["Na", "8l", 0, 0.1762, 0.3025], ["P", "4j", 0.5, 0, 0.2489]], "relaxed_in": "r²SCAN+rVV10", "starting_structure": "a calculated one from the Alexandria database"}, "ground_state": {"method": "r²SCAN+rVV10", "program": "our DFT code", "energy_above_hull_meV_per_atom": 63, "magnetic_order": "none"}, "notes_on_the_results": {"notes": ["The remaining notes are on the crystal's structure and ground state.", "In r²SCAN+rVV10, a gap as narrow as this crystal's is often half the real one, or less."]}, "run_times": {"this_property": ["Our DFT code, r²SCAN+rVV10 single point with Bader charges (8 atoms, 192 k-points): 28 s on 4 vCPUs (Intel Xeon)."]}}